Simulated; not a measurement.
{"formula": "K2MgH2F2", "space_group": "I4/mmm", "property": "effective masses", "method": {"name": "r²SCAN without spin–orbit coupling or phonons, as the bare bands' conductivity masses, averaged over each edge's carriers at 300 K", "program": "The DFT code and BoltzTraP2 26.3.1", "known_error": "In our tests against HSE06 with spin–orbit coupling, r²SCAN's mean masses were 8% off for the electrons of 12 semiconductors and 13% off for the holes of nine, which were mostly too light."}, "notes": ["A carrier's mass is the harmonic mean over directions.", "The distance to the next band is the least at one k-point, among the states within 0.1 eV of the edge.", "Values are capped at 50 mₑ. A heavier mass is only rough, and the interpolation's noise can make it far too light.", "Coordinates of k are in the reciprocal axes of the conventional cell.", "The remaining notes are on the crystal's structure and ground state.", "The gap in r²SCAN is typically 20 to 30% too narrow, by our tests."], "values": {"electron_mass_mₑ": 0.55, "electron_masses_by_direction_mₑ": {"in the ab plane": 0.59, "along c": 0.49}, "electron_density_of_states_mass_mₑ": 0.55, "effective_density_of_conduction_states_at_300_K_per_cm3": 1e+19, "conduction_bottom_at": "zone-boundary point k = (0, 0, 1)", "distance_to_the_next_conduction_band_eV": 2.43, "hole_mass_mₑ": 1.4, "hole_masses_by_direction_mₑ": {"in the ab plane": 0.96, "along c": "over 50"}, "hole_density_of_states_mass_mₑ": 2.8, "effective_density_of_valence_states_at_300_K_per_cm3": 1.1e+20, "valence_top_at": "Γ", "distance_to_the_next_valence_band_eV": 2.62}, "structure": {"cell": {"a": 3.916, "c": 13.29}, "sites": [["K", "4e", 0, 0, 0.3508], ["Mg", "2a", 0, 0, 0], ["H", "4c", 0, 0.5, 0], ["F", "4e", 0, 0, 0.1518]], "relaxed_in": "r²SCAN", "starting_structure": "a calculated one from the Alexandria database"}, "ground_state": {"method": "r²SCAN", "program": "dft", "energy_above_hull_meV_per_atom": 22, "magnetic_order": "none"}, "notes_on_the_results": {"notes": ["Holes, whose edge lies at Γ: 0.96 mₑ in the ab plane and 130 along c, with a harmonic mean of 1.44. Their density-of-states mass, with all bands and valleys, is 2.75 mₑ. At the edge's own wavevector, the next band lies 3.22 eV lower. Among the states within 0.1 eV of the edge, that vertical distance falls to about 2.62 eV."]}, "run_times": {"this_property": ["r²SCAN single point with band energies, 6 runs (7 atoms, 100 k-points): from 3 s (bands at 3 k-points) to 10 s (bands at 320 k-points) on 4 vCPUs, summing to 40 s.", "BoltzTraP2, band interpolation and Boltzmann transport (7 atoms, 2 bands, 242 irreducible k-points): 12 s on 4 vCPUs (AMD EPYC).", "Together these used 3.5 vCPU-minutes."]}}